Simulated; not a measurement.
{"formula": "Cr2AlC", "space_group": "P6_3/mmc", "property": "phonon spectrum", "method": {"name": "harmonic phonons by finite displacements in r²SCAN", "program": "The DFT code for the forces and phonopy 4.13 for the interpolation, with our own scripts for the force constants and sums", "known_error": "In our tests on crystals that r²SCAN makes magnetic metals, the highest optical frequency at Γ, without any longitudinal shift, was typically 4% from the measured one and at worst 19% (12 crystals), but it gave a stable ferromagnet (hcp Co) a large imaginary mode in two programs."}, "notes": ["The force constants are from frozen waves at 14 distinct wavevectors, on a superlattice that is at least 11 Å across.", "Its magnetic state has less symmetry than its space group, as has any distortion that comes with it, which can split modes, and where it makes two kinds of one named point, the softer is listed.", "The electrons are smeared by 0.15 eV, which weakens any anomaly that comes from the Fermi surface.", "The sums over the modes are given whether or not the crystal survives to each temperature, and leave out anharmonicity, thermal expansion, the electrons' part and the spins' part.", "The k-points can move a metal's low modes far: in our tests a denser mesh raised one by half in one metal, and made a large imaginary one real in another.", "The spectrum is that of this magnetic state, and weak moments that the real metal lacks could hide an instability.", "An instability that the Fermi surface causes between the calculated wavevectors could be missed, as could a weak one to a uniform strain.", "The Debye temperature is that of a Debye spectrum with the same mean frequency, and can lie far from the usual one, which rests on the sound waves.", "The dispersion's lines are in the reciprocal axes of the conventional cell, and run from Γ up to the wave that doubles the primitive cell. A point with * is interpolated, which is least sure for the lowest branches, and can make a real mode imaginary. The moments make some equivalent directions unlike. Each line is only one of those, and its indices don't say which.", "The remaining notes are on the crystal's structure and ground state.", "r²SCAN can give a metal moments that are too large, or that the real one lacks, and can choose the wrong order."], "caution": "The crystal's structure or ground state is in some doubt; see the notes after the results.", "structure": {"cell": {"a": 2.852, "c": 12.795}, "sites": [["Cr", "4f", "1/3", "2/3", 0.5857], ["Al", "2c", "1/3", "2/3", 0.25], ["C", "2a", 0, 0, 0]], "relaxed_in": "r²SCAN", "starting_structure": "a calculated one from the Materials Project"}, "values": {"has_imaginary_modes": false, "highest_frequency_cm-1": 703, "optical_frequencies_at_gamma_cm-1": [94, 104, 152, 161, 172, 186, 196, 213, 238, 242, 251, 269, 330, 347, 393, 575, 578, 638, 639, 661, 661], "frequencies_at_zone_boundary_cm-1": {"A": [59, 59, 65, 65, 102, 102, 172, 172, 182, 182, 240, 240, 245, 245, 291, 291, 378, 378, 577, 577, 639, 639, 661, 661], "M": [201, 209, 213, 224, 229, 248, 251, 259, 262, 263, 297, 298, 301, 327, 346, 364, 373, 378, 592, 594, 663, 663, 672, 681], "L": [204, 204, 219, 219, 237, 237, 259, 259, 260, 260, 294, 294, 316, 316, 356, 356, 376, 376, 593, 593, 663, 663, 677, 677]}, "dispersion_cm-1": {"(ζ, 0, 0)": {"ζ = 0": [0, 0, 0, 94, 104, 152, 161, 173, 186, 196, 213, 238, 242, 251, 269, 330, 347, 393, 575, 578, 638, 639, 661, 661], "ζ = 1/8*": [80, 86, 131, 137, 149, 150, 170, 201, 217, 225, 231, 243, 257, 263, 274, 338, 342, 385, 584, 585, 635, 636, 670, 670], "ζ = 1/4": [148, 155, 171, 182, 193, 209, 222, 242, 257, 263, 267, 276, 284, 300, 302, 345, 346, 365, 587, 587, 639, 639, 686, 686], "ζ = 3/8*": [196, 198, 205, 213, 225, 236, 247, 256, 272, 280, 292, 308, 326, 327, 342, 347, 354, 370, 580, 582, 639, 639, 693, 695], "ζ = 1/2": [211, 215, 221, 230, 234, 239, 256, 267, 270, 276, 314, 316, 319, 327, 353, 366, 371, 373, 573, 576, 638, 639, 694, 697]}, "(ζ, ζ, 0)": {"ζ = 0": [0, 0, 0, 94, 104, 152, 161, 173, 186, 196, 213, 238, 242, 251, 269, 330, 347, 393, 575, 578, 638, 639, 661, 661], "ζ = 1/6*": [164, 164, 188, 200, 210, 218, 233, 246, 247, 268, 270, 280, 297, 307, 313, 343, 349, 360, 595, 598, 635, 637, 688, 689], "ζ = 1/4": [203, 212, 239, 242, 248, 256, 269, 270, 274, 284, 294, 297, 325, 334, 338, 340, 353, 359, 596, 596, 655, 657, 700, 700], "ζ = 1/3*": [229, 235, 239, 245, 262, 267, 282, 283, 286, 298, 313, 316, 329, 329, 333, 337, 362, 365, 591, 591, 664, 665, 688, 691], "ζ = 1/2": [211, 215, 221, 230, 234, 239, 256, 267, 270, 276, 314, 316, 319, 327, 353, 366, 371, 373, 573, 576, 638, 639, 694, 697]}, "(0, 0, ζ)": {"ζ = 0": [0, 0, 0, 94, 104, 152, 161, 173, 186, 196, 213, 238, 242, 251, 269, 330, 347, 393, 575, 578, 638, 639, 661, 661], "ζ = 1/8*": [15, 17, 26, 91, 101, 154, 164, 164, 185, 195, 220, 238, 241, 251, 271, 324, 352, 392, 575, 578, 638, 639, 661, 661], "ζ = 1/4*": [31, 34, 52, 83, 92, 147, 159, 169, 182, 192, 230, 238, 241, 250, 274, 314, 361, 389, 576, 578, 638, 639, 661, 661], "ζ = 3/8*": [45, 50, 72, 77, 80, 125, 166, 176, 178, 188, 239, 239, 241, 248, 282, 303, 370, 384, 576, 577, 638, 639, 661, 661], "ζ = 1/2": [59, 59, 65, 65, 102, 102, 172, 172, 182, 182, 240, 240, 245, 245, 291, 291, 378, 378, 577, 577, 639, 639, 661, 661]}}, "density_of_states": {"bin_width_cm-1": 40, "percent_of_modes": [0, 0, 1, 3, 7, 15, 18, 12, 14, 6, 0, 0, 0, 0, 8, 4, 7, 6]}, "mean_frequency_cm-1": 360, "mean_frequency_by_element_cm-1": {"Cr": 275, "Al": 280, "C": 609}, "debye_temperature_of_the_mean_frequency_K": 690, "widest_gap_cm-1": 180, "branch_groups": [{"branches": 18, "range_cm-1": [0, 393], "kinetic_energy_percent": {"Cr": 64, "Al": 33}}, {"branches": 2, "range_cm-1": [573, 600], "kinetic_energy_percent": {"C": 90}}, {"branches": 4, "range_cm-1": [628, 703], "kinetic_energy_percent": {"C": 94}}], "zero_point_energy_meV_per_atom": 66.9, "vibrational_free_energy_meV_per_atom": {"50 K": 67, "100 K": 66, "200 K": 60, "298 K": 45, "600 K": -34, "1000 K": -195}, "vibrational_entropy_J_per_K_mol_atoms": {"50 K": 0.3, "100 K": 2.7, "200 K": 10.3, "298 K": 17.2, "600 K": 32.2, "1000 K": 44.4}, "isochoric_heat_capacity_J_per_K_mol_atoms": {"50 K": 1.1, "100 K": 6.7, "200 K": 15.2, "298 K": 19.2, "600 K": 23.2, "1000 K": 24.3}, "isochoric_specific_heat_at_298_K_J_per_g_K": 0.538, "mean_on_site_force_constant_N_per_m": {"Cr": 259, "Al": 131, "C": 272}, "rms_displacement_along_one_axis_at_298_K_Å": {"Cr": 0.054, "Al": 0.07, "C": 0.062}, "rms_displacement_along_one_axis_at_0_K_Å": {"Cr": 0.036, "Al": 0.049, "C": 0.051}, "rms_displacement_by_axis_at_298_K_Å": {"Cr": {"c": 0.055, "perpendicular to c": 0.054}, "Al": {"c": 0.063, "perpendicular to c": 0.073}, "C": {"c": 0.067, "perpendicular to c": 0.059}}}, "measured": ["Measured: Debye temperature 644 K (211 MAX phase, from elastic constants).", "Measured: Debye temperature 673 K (polycrystal, calorimetric, low-temperature heat capacity).", "Measured: heat capacity 84 J/(mol K) (ceramic, 298 K).", "Measured: heat capacity 84 J/(mol K), or 21 J/(K·mol of atoms) (ceramic, 298 K)."], "ground_state": {"method": "r²SCAN", "program": "dft", "energy_above_hull_meV_per_atom": 0, "magnetic_order": "antiferromagnetic"}, "notes_on_the_results": {"notes": ["The zone's boundary is listed only where a wave doubles the cell. The softest mode there has 76% of its kinetic energy on Cr and 15% on Al, and moves the atoms mostly perpendicular to c.", "The forces are those of its calculated antiferromagnetic order at 0 K.", "The remaining notes are on the crystal's structure and ground state.", "In its magnetic order, a distortion strains the crystal by up to 0.2% and shifts atoms by up to 0.04 Å, which is averaged out in the structure that is given."]}, "run_times": {"this_property": ["r²SCAN single point, 79 runs (spin-polarised): from 28 s (16 atoms, 480 k-points) to 2.0 h (64 atoms, 120 k-points) on 16 vCPUs, summing to 25 h.", "phonopy, phonon spectrum and thermal properties from given force constants (8 atoms): 3 s on 4 vCPUs (AMD EPYC).", "phonopy, phonon density of states from given force constants (8 atoms): 2 s on 4 vCPUs (AMD EPYC).", "phonopy, phonon dispersion from given force constants (8 atoms): 2 s on 4 vCPUs (AMD EPYC).", "Together these used 407 vCPU-hours."]}}